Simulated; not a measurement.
{"formula": "CaYCuS3", "space_group": "Cmcm", "property": "relaxed structure and formation energy", "method": {"name": "r²SCAN", "program": "dft", "known_error": "On compounds other than oxides and halides in our tests, it missed measured formation enthalpies by 0.06 eV per atom and volumes by 1.6% on average. Its competing phases and elements may have used one too. Put on one zero, their energies agreed within 0.13 meV per atom in nine of ten, but about one magnetic run in fifty ended in another state."}, "notes": ["A learned potential took the relaxation's first steps, and DFT finished it. No distortion of lower symmetry was looked for, except any that an order of spins or orbitals brings, so the crystal may be unstable against one.", "The hull is built from a list of measured and predicted phases of these elements, in the same method. Most of those were relaxed by a learned potential and then loosely by DFT, which in a few left the potential's cell as it was.", "In our tests the cohesive energies of 22 transition metals missed by 0.4 eV per atom on average, and a compound carries its elements' errors in proportion.", "A label such as S1 counts that element's sites, in the structure's order.", "r²SCAN puts Cu's and Ag's filled d levels too high, so such a compound's gap is typically 0.6 to 1.1 eV too narrow, and can close."], "caution": "Some of these results are doubtful; see the notes after them.", "structure": {"cell": {"a": 3.844, "b": 12.569, "c": 10.254}, "sites": [["Ca", "4c", 0, 0.246, 0.25], ["Y", "4a", 0, 0, 0], ["Cu", "4c", 0, 0.5231, 0.25], ["S", "4c", 0, 0.9144, 0.25], ["S", "8f", 0, 0.3599, 0.5764]], "relaxed_in": "r²SCAN", "before_relaxation": {"source": "a calculated one, made by putting other elements into a structure from the Materials Project or the Crystallography Open Database and relaxing it with the learned potential PET-OMat", "space_group": "Cmcm", "cell": {"a": 3.835, "b": 12.636, "c": 10.258}, "sites": [["Ca", "4c", 0, 0.2448, 0.25], ["Y", "4a", 0, 0, 0], ["Cu", "4c", 0, 0.5232, 0.25], ["S", "4c", 0, 0.914, 0.25], ["S", "8f", 0, 0.3594, 0.5756]]}}, "values": {"formation_energy_eV_per_atom": -1.898, "energy_above_hull_meV_per_atom": 0, "cohesive_energy_eV_per_atom": 5.06, "band_gap_eV": 1.53, "gap_is_direct": false, "least_direct_gap_eV": 1.7, "density_g_per_cm3": 3.87, "volume_Å3_per_atom": 20.64, "magnetic_order": "none", "dimensions_of_bonding": 3, "is_polar": false, "nearest_neighbours_Å": {"Cu–S": 2.31, "Y–S": 2.72, "Ca–S": 2.86}, "neighbours": {"Ca": "8 S (2 at 2.86, 4 at 2.94 and 2 at 3.64 Å) and 3 Cu (2 at 3.40 and 1 at 3.48 Å) [1 more S at 4.17 Å]", "Y": "6 S (4 at 2.72 and 2 at 2.78 Å) and 4 Cu at 3.22 Å [YS₆ octahedron]", "Cu": "4 S (2 at 2.31 and 2 at 2.36 Å) and 4 Y at 3.22 Å [CuS₄ tetrahedron, angles 101 to 112°]", "S1": "2 Cu at 2.36 Å (109° apart), 2 Y at 2.78 Å and 2 Ca at 2.86 Å", "S2": "1 Cu at 2.31 Å, 2 Y at 2.72 Å and 3 Ca (2 at 2.94 and 1 at 3.64 Å)"}, "shortest_distances_of_other_pairs_Å": {"Ca–Ca": 3.84, "Y–Y": 3.84, "Cu–Cu": 3.84}, "lowest_mixture_of_other_formulas": [{"formula": "YCuS2", "space_group": "Pnma", "share_of_atoms": 0.667, "formation_energy_eV_per_atom": -1.603, "structure_is_from": "the Materials Project"}, {"formula": "CaS", "space_group": "Fm-3m", "share_of_atoms": 0.333, "formation_energy_eV_per_atom": -2.461, "structure_is_from": "the Materials Project"}], "energy_above_that_mixture_meV_per_atom": -9}, "notes_on_the_results": {"notes": ["In a separate calculation of its elastic constants at 0 K, a strain lowered the structure's energy, so it came out mechanically unstable. These values are for it undistorted.", "The formation energy is relative to fcc Ca, hcp Y (ferromagnetic in r²SCAN, unlike the real metal; the moments lower it by about 40 meV per atom), fcc Cu and orthorhombic S₈.", "Another structure of this formula, one from OQMD in space group Pnma, lies 3 meV per atom below the crystal, which counts as a tie, and has nearly the same volume.", "No moments survive from a start with parallel spins.", "The band gap is indirect, from Γ to the zone-boundary point k = (0, 1, 0). The least direct gap lies at the zone-boundary point k = (0, 1, 0). Here k is in the reciprocal axes of the conventional cell."]}, "run_times": {"relaxation_and_ground_state": ["The learned potential PET-MAD, first guess at the structure, which DFT may not use (12 atoms): 13 s on 4 vCPUs (Intel Xeon).", "r²SCAN single point, 2 runs (12 atoms): 13 s (48 k-points, spin-polarised) and 17 s (180 k-points) on 4 vCPUs (AMD EPYC).", "r²SCAN relaxation (12 atoms, 48 k-points, 5 steps): 14 s on 4 vCPUs (AMD EPYC).", "r²SCAN single point with band energies, 2 runs (12 atoms, 48 k-points): 8 s (bands at 8 k-points) and 17 s (bands at 66 k-points) on 4 vCPUs (AMD EPYC).", "Together these used 5.5 vCPU-minutes."]}}